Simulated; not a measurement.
{"formula": "Tl2GaPaCl8", "space_group": "P2/m", "property": "band gap", "method": {"name": "HSE06, without phonons or spin–orbit coupling, but for the values that name the coupling", "program": "dft", "known_error": "In our three tests on gaps that end in an empty f level, HSE06 without spin–orbit coupling lay 0 to 1.1 eV above the measured optical gap."}, "notes": ["The change that spin–orbit coupling makes to the gap is from HSE06 made self-consistent with it.", "In our tests on five halides of Tl or Pb, HSE06's gap with the coupling was 0.4 to 1.0 eV narrower than the measured one.", "Coordinates of k are in the reciprocal axes of the conventional cell.", "The remaining notes are on the crystal's structure and ground state.", "Few compounds of Pa have been made, so a missing competing phase is likelier than usual."], "structure": {"cell": {"a": 6.058, "b": 8.82, "c": 7.522, "beta": 89.24}, "sites": [["Tl", "2i", 0, 0.2319, 0], ["Ga", "1g", 0.5, 0, 0.5], ["Pa", "1h", 0.5, 0.5, 0.5], ["Cl", "2m", 0.2347, 0, 0.1988], ["Cl", "2n", 0.3013, 0.5, 0.204], ["Cl", "4o", 0.2484, 0.2885, 0.6176]], "relaxed_in": "r²SCAN+rVV10", "starting_structure": "a calculated one from the Alexandria database"}, "values": {"band_gap_eV": 1.94, "gap_type": "indirect, but nearly direct", "valence_top_at": "zone-boundary point k = (0, 0.5, 0)", "conduction_bottom_at": "zone-boundary point k = (0.5, 0, 0.5)", "least_direct_gap_eV": 1.97, "least_direct_gap_at": "zone-boundary point k = (0, 0.5, 0)", "band_gap_with_spin_orbit_eV": 1.77, "gap_type_with_spin_orbit": "indirect", "least_direct_gap_with_spin_orbit_eV": 1.8}, "ground_state": {"method": "r²SCAN+rVV10", "program": "dft", "energy_above_hull_meV_per_atom": 143, "band_gap_eV": 1.0, "band_gap_with_spin_orbit_eV": 0.87, "magnetic_order": "none"}, "notes_on_the_results": {"notes": ["The coupling changes the ground state's gap by at most a third, and on average narrows its direct gaps by under a third of the least one, so the bands are taken not to be inverted by it.", "The remaining notes are on the crystal's structure and ground state.", "The crystal's strongest bonds, judged by their lengths, formed chains before its relaxation, and now form a three-dimensional network."]}, "run_times": {"this_property": ["HSE06 single point with band energies (12 atoms, 40 k-points, bands at 5 k-points): 70 s on 32 vCPUs (AMD EPYC).", "HSE06 single point with band energies, 2 runs (12 atoms): 92 s (12 k-points, bands at 7 k-points) and 2.5 min (24 k-points, bands at 5 k-points) on 16 vCPUs (Intel Xeon).", "HSE06+SOC single point with band energies (12 atoms, 24 k-points, bands at 2 k-points): 9.2 min on 32 vCPUs (AMD EPYC).", "Together these used 6.6 vCPU-hours."]}}